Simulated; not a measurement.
{"title": "First ligand exchange, on β-Si₃N₄(0001) with 6.0 NH₂ and 6.0 NH per nm²: AlMe₂(OiPr) monomer binds at N–H and loses Me as CH₄", "sort": "first ligand exchange", "process": "Steps of this sort occur in a precursor's half-cycle of atomic layer deposition. These molecules and this surface are one of many combinations that were calculated for comparison, and need not be a working process.", "equation": "N–H* + AlMe₂(OiPr) → N–AlMe(OiPr)* + CH₄", "notation": "A star marks what is bound to the surface. Me is methyl and OiPr is isopropoxo. AlMe₂(OiPr) arrives as a monomer. Such compounds can form dimers or chains, and the energies leave out what it takes to part those.", "surface": "β-Si₃N₄(0001) with 6.0 NH₂ and 6.0 NH per nm²", "molecules": ["AlMe₂(OiPr), isopropoxodimethylaluminium (DMAI)", "CH₄, methane"], "series": [{"series": "on several surfaces: AlMe₂(OiPr) monomer binds at X–H and loses Me as CH₄", "what_changes": "the surface", "here": "β-Si₃N₄(0001) with 6.0 NH₂ and 6.0 NH per nm²"}, {"series": "on β-Si₃N₄(0001) with 6.0 NH₂ and 6.0 NH per nm²: a precursor of Al binds at N–H and loses Me as CH₄", "what_changes": "the rest of the precursor", "here": "AlMe₂(OiPr) monomer"}, {"series": "on β-Si₃N₄(0001) with 6.0 NH₂ and 6.0 NH per nm²: AlMe₂(OiPr) monomer binds at N–H and loses L as HL", "what_changes": "which ligand L reacts", "here": "Me"}, {"series": "on β-Si₃N₄(0001) with 6.0 NH₂ and 6.0 NH per nm²: AlMe₂(OiPr) monomer loses one Me after another, the first as it arrives from the gas", "what_changes": "the number of ligands already lost", "here": 0}], "method": {"slab": "The slab was cut from the bulk crystal, with five atomic planes. Its lowest layers are held at the bulk's places, and their cut bonds are capped with H. Its top was annealed with the learned potential PET-MAD-S 1.6, and r²SCAN+rVV10 then chose among several forms. The cell has r²SCAN+rVV10's own lattice constants. The crystal's own narrow channels run straight through the slab, to its held back. For this record DFT relaxed all but the 60 held atoms of the slab's 159 (Si₄₅N₆₉H₄₅), in a periodic cell of 13.16 by 13.16 Å at 120° (1.50 nm²) that is 27.5 Å high.", "dft": "Plane-wave PAW DFT in our DFT code, with a cutoff of 540 eV (around which the plane waves fade out), the Γ point alone, Gaussian smearing of 0.01 eV and a dipole correction. Each gas is one molecule in a box, at the same cutoff. Structures were converged on r²SCAN+rVV10's own forces, to 0.03 eV/Å unless a doubt says otherwise, by our optimiser, in which a learned potential only chooses the next point. Each energy is then a single point with a search for lower electronic states, magnetic ones included. The values in HSE06-D3(BJ), rev-vdW-DF2, RPBE and ωB97M-V are such single points on r²SCAN+rVV10's structures, and not those methods' own minima or saddles. RPBE has no dispersion term, so can put a state that dispersion binds, as it does a large adsorbed molecule, far too high.", "search": "Paths were searched with the potential PET-MAD (PET-MAD-S 1.6, learned from r²SCAN without spin), with D3(BJ) added. From 18 choices of reacting atoms it relaxed 224 poses with the bonds half made, tried to climb from 32 of them to saddles, and drove the bonds from 20 other starts, and found 51 paths, repeats included. The choices were of these sorts: at an NH₂ bonded to one Si, with that group's own hydrogen; at an NH bonded to two Si, with that group's own hydrogen; at an NH₂ bonded to one Si, with the proton of a neighbour, an NH bonded to two Si; at an NH bonded to two Si, with the proton of a neighbour, an NH₂ bonded to one Si; at an NH bonded to two Si, with that group's own hydrogen, from a start that also touches an NH₂ bonded to one Si; at an NH₂ bonded to one Si, with that group's own hydrogen, from a start that also touches an NH bonded to two Si; at an NH₂ bonded to one Si, with that group's own hydrogen, from a start that also touches an NH₂ bonded to one Si. A second learned potential made 192 further searches for saddles and relaxed 200 poses of the adsorbed gas. 10 of the lowest paths were then tried in DFT. The record gives one that runs downhill from the gas if there is one, and otherwise the lowest, preferring those without side reactions. Each saddle has a negative curvature in DFT, and was followed down on both sides. A lower path, or another reaction altogether, may exist. Any barrier between the gas and the path's start wasn't searched for in DFT.", "clusters": "A value “on a cluster” is the slab's in ωB97M-V, plus the named method's less ωB97M-V's on C5H22AlN3OSi2, which is cut from each structure around the reacting atoms, with H on its 5 cut bonds. A gas is its own cluster. Those runs are our DFT code's, all-electron and scalar-relativistic, with the functionals in x2c-TZVPPall with added diffuse functions, and with no counterpoise correction. CCSD(T) is on restricted Hartree–Fock orbitals, with a frozen core and frozen natural orbitals, in x2c-TZVPPall, and MP2 adds the step to x2c-QZVPPall with diffuse functions, without extrapolating. Whatever the cluster leaves out, such as most of a molecule's binding by dispersion, stays the hybrid's. As a test of the cut, the change from r²SCAN+rVV10 to ωB97M-V in the barrier differs by 0.02 eV between cluster and slab, or 2% of that value.", "zero_point_terms": "They are harmonic, from the vibrations of 14 atoms at and around the reacting bonds, with all the others held. Each is for r²SCAN+rVV10's own states, and needn't suit a method whose value is between others. None is given for a value whose free molecule isn't wholly among those atoms.", "warnings": "The optimiser's points go through the program's interface for dynamics, which can warn of a trajectory's energy whenever the search jumps to an unrelated structure. A real change of electronic state at a given structure shows against its single point, and is then listed as a doubt."}, "known_errors": ["This sort of step missed our check against measurements. Against 4 measured apparent activation energies, of silanes with silica's OH and of water with Al–CH₃, with zero-point terms added, r²SCAN+rVV10 was off by 0.27 eV on average (31% of their mean size), and too low in 2. On the same structures the error was 0.26 eV (30%) in HSE06-D3(BJ), 0.28 eV (33%) in rev-vdW-DF2, 0.48 eV (56%) in RPBE. Of 5 differences over 0.3 eV between those cases, r²SCAN+rVV10 had the right sign in 3, and was off by 0.45 eV (55%) on average. One reference was measured in supercritical CO₂, and one is our slope through two measured rates. No barrier of a metal precursor, or on a nitride, was checked. As a rough test of energies, one molecule's ligand exchanges in r²SCAN+rVV10 released this share of a whole cycle's measured heat, which includes the film's condensation: 72% for Al₂O₃.", "In 97 random steps of this kind, searched with one potential, a second search with twice the tries found a path more than 0.1 eV lower, or one with no barrier, in 16, where barriers averaged 0.9 eV. Three slower ones hadn't ended, and neither search can find a mechanism that wasn't among its routes.", "On our structures, mostly of non-metals, VASP's single points repeated 133 of r²SCAN+rVV10's barriers to 0.008 eV on average (1% of their mean size), and 159 reaction energies to 0.012 eV (1%). A finer k-mesh moved such values by under 0.01 eV on average (under 1%), and by 0.17 eV at most.", "Energies are electronic ones, extrapolated to no smearing, with no zero-point, thermal or entropy terms and no spin–orbit coupling. They hold for this slab and coverage, and the slab's size wasn't varied for this case."], "reacting_bonds": {"site_and_mechanism": "at an NH₂ bonded to one Si, with that group's own hydrogen", "bonds_to_form": ["H137–C161", "Al160–N134"], "bonds_to_break": ["N134–H137", "Al160–C161"]}, "outcome": "One saddle was found on the path.", "values": [{"quantity": "barrier", "definition": "The energy of the saddle less that of the adsorbed complex. The path itself starts 0.09 eV above the latter, and no barrier between those two was calculated.", "eV": {"r²SCAN+rVV10": 1.38, "CCSD(T) on a cluster": 1.58, "HSE06-D3(BJ)": 1.43, "rev-vdW-DF2": 1.3, "RPBE": 1.16, "ωB97M-V": 1.56}, "agreement": "The slab's 4 methods with dispersion span 0.26 eV, or 19% of r²SCAN+rVV10's value.", "zero_point_term_to_add_eV": {"r²SCAN+rVV10": -0.11}}, {"quantity": "saddle's energy from the gas", "definition": "The energy of the saddle less that of the reactants apart. It's negative where the saddle lies below the gas's level.", "eV": {"r²SCAN+rVV10": -0.46, "CCSD(T) on a cluster": -0.26, "HSE06-D3(BJ)": -0.46, "rev-vdW-DF2": -0.28, "RPBE": 0.75, "ωB97M-V": -0.26}, "agreement": "The slab's 4 methods with dispersion agree on the sign, and span 0.20 eV, or 43% of r²SCAN+rVV10's value. RPBE, without dispersion, has the opposite sign to r²SCAN+rVV10."}, {"quantity": "reverse barrier", "definition": "The energy of the saddle less that of the path's end.", "eV": {"r²SCAN+rVV10": 1.22, "CCSD(T) on a cluster": 1.46, "HSE06-D3(BJ)": 1.25, "rev-vdW-DF2": 1.25, "RPBE": 1.4, "ωB97M-V": 1.43}, "agreement": "The slab's 4 methods with dispersion span 0.21 eV, or 17% of r²SCAN+rVV10's value.", "zero_point_term_to_add_eV": {"r²SCAN+rVV10": -0.11}}, {"quantity": "adsorption energy", "definition": "The energy of the adsorbed complex less that of the reactants apart. It's negative where the gas binds, before it reacts. Only places near the reacting sites were searched.", "eV": {"r²SCAN+rVV10": -1.84, "CCSD(T) on a cluster": -1.84, "HSE06-D3(BJ)": -1.89, "rev-vdW-DF2": -1.58, "RPBE": -0.41, "ωB97M-V": -1.83}, "agreement": "The slab's 4 methods with dispersion agree on the sign, and span 0.31 eV, or 17% of r²SCAN+rVV10's value. RPBE, without dispersion, has the same sign as r²SCAN+rVV10."}, {"quantity": "reaction energy", "definition": "The energy of the products apart less that of the reactants apart. It's negative where the step releases energy. The surface after was relaxed from this path's end, and may not be in its lowest form.", "eV": {"r²SCAN+rVV10": -1.48, "CCSD(T) on a cluster": -1.53, "HSE06-D3(BJ)": -1.51, "rev-vdW-DF2": -1.39, "RPBE": -0.83, "ωB97M-V": -1.48}, "agreement": "The slab's 4 methods with dispersion agree on the sign, and span 0.12 eV, or 8% of r²SCAN+rVV10's value. RPBE, without dispersion, has the same sign as r²SCAN+rVV10."}, {"quantity": "reaction energy to the lowest product found", "definition": "The same equation's energy, to the lowest product of a separate search over sites and conformers, which a learned potential proposed and DFT relaxed. No path to that product was calculated. This case's series take this value. Its route or site, before it relaxed: at an NH bonded to two Si, with that group's own hydrogen. In it N97 is bonded to Si70, Si86 and Al160; Al160 is bonded to O172, N97, C161, N144 and N152. It's the lower of the two in r²SCAN+rVV10, but in RPBE the product of the plain reaction energy lies lower.", "eV": {"r²SCAN+rVV10": -2.33, "HSE06-D3(BJ)": -2.37, "rev-vdW-DF2": -2.05, "RPBE": -0.75, "ωB97M-V": -2.35}, "agreement": "The slab's 4 methods with dispersion agree on the sign, and span 0.32 eV, or 14% of r²SCAN+rVV10's value. RPBE, without dispersion, has the same sign as r²SCAN+rVV10."}, {"quantity": "reaction energy before anything leaves", "definition": "The energy of the path's end less that of the reactants apart.", "eV": {"r²SCAN+rVV10": -1.67, "CCSD(T) on a cluster": -1.72, "HSE06-D3(BJ)": -1.71, "rev-vdW-DF2": -1.53, "RPBE": -0.64, "ωB97M-V": -1.69}, "agreement": "The slab's 4 methods with dispersion agree on the sign, and span 0.18 eV, or 11% of r²SCAN+rVV10's value. RPBE, without dispersion, has the same sign as r²SCAN+rVV10."}, {"quantity": "desorption energy of what leaves", "definition": "The energy of the products apart less that of the path's end. It includes the surface's relaxation afterwards, and no barrier to it was searched for.", "eV": {"r²SCAN+rVV10": 0.19, "CCSD(T) on a cluster": 0.19, "HSE06-D3(BJ)": 0.19, "rev-vdW-DF2": 0.14, "RPBE": -0.19, "ωB97M-V": 0.21}, "agreement": "The slab's 4 methods with dispersion agree on the sign, and span 0.07 eV, or 37% of r²SCAN+rVV10's value. RPBE, without dispersion, has the opposite sign to r²SCAN+rVV10.", "zero_point_term_to_add_eV": {"r²SCAN+rVV10": -0.05}}], "rate_constants": {"about": "log₁₀ of rates in s⁻¹ over one saddle at one site, by harmonic transition-state theory. Each takes its method's energies, and r²SCAN+rVV10's quantum vibrations of the atoms that the zero-point terms cover, with those under 50 cm⁻¹ raised to that. The spread is that of the methods with dispersion. It isn't the whole error, since tunnelling, other paths, anharmonic motion and the other atoms' entropy are left out. None is given where a barrier is too low for the theory, or from a molecule that the method binds by under 3kT. They haven't been checked against measurements, and aren't rates of growth or etching.", "tables": [{"of": "From the adsorbed complex over the saddle. The molecule can desorb instead, so this doesn't rank gases by how readily they react.", "rates": [{"celsius": 100, "log10_per_second": {"r²SCAN+rVV10": -4.3, "CCSD(T) on a cluster": -7.0, "HSE06-D3(BJ)": -5.0, "rev-vdW-DF2": -3.3, "RPBE": -1.4, "ωB97M-V": -6.8}, "spread_in_decades": 3.7}, {"celsius": 200, "log10_per_second": {"r²SCAN+rVV10": -0.7, "CCSD(T) on a cluster": -2.8, "HSE06-D3(BJ)": -1.2, "rev-vdW-DF2": 0.1, "RPBE": 1.6, "ωB97M-V": -2.6}, "spread_in_decades": 2.9}, {"celsius": 300, "log10_per_second": {"r²SCAN+rVV10": 1.7, "CCSD(T) on a cluster": -0.1, "HSE06-D3(BJ)": 1.3, "rev-vdW-DF2": 2.4, "RPBE": 3.6, "ωB97M-V": 0.1}, "spread_in_decades": 2.5}, {"celsius": 400, "log10_per_second": {"r²SCAN+rVV10": 3.4, "CCSD(T) on a cluster": 1.9, "HSE06-D3(BJ)": 3.0, "rev-vdW-DF2": 3.9, "RPBE": 5.0, "ωB97M-V": 2.0}, "spread_in_decades": 2.0}]}, {"of": "Backwards from the path's end over the saddle. The molecule can desorb instead, so this doesn't rank gases by how readily they react.", "rates": [{"celsius": 100, "log10_per_second": {"r²SCAN+rVV10": -3.4, "CCSD(T) on a cluster": -6.7, "HSE06-D3(BJ)": -3.8, "rev-vdW-DF2": null, "RPBE": null, "ωB97M-V": -6.3}}, {"celsius": 200, "log10_per_second": {"r²SCAN+rVV10": -0.2, "CCSD(T) on a cluster": -2.8, "HSE06-D3(BJ)": -0.6, "rev-vdW-DF2": null, "RPBE": null, "ωB97M-V": -2.5}}, {"celsius": 300, "log10_per_second": {"r²SCAN+rVV10": null, "CCSD(T) on a cluster": null, "HSE06-D3(BJ)": null, "rev-vdW-DF2": null, "RPBE": null, "ωB97M-V": -0.1}}]}]}, "states": {"about": "All of these are r²SCAN+rVV10's, unless a key names another method. An atom's number is its place in the cell, and a bonded neighbour is any atom within about 1.3 times the sum of the covalent radii, which at a saddle can be a mere contact. Energies count from the surface before the step, with any arriving gas far away. An imaginary wavenumber is from DFT's curvature along a direction that the optimiser's model gave, so its size is a lower limit. Stiff vibrations are the harmonic ones above 1300 cm⁻¹, of the atoms around the reacting bonds alone. A slab's gap and edges are those of the whole thin slab at its k-points, surface states and underside included, so they aren't the material's own. Where a molecule has no bound empty level, its LUMO is a state of its box. The dipole is the whole cell's, and is positive where its positive end is on top.", "in_order": [{"state": "the surface before the step", "is": "a minimum", "lengths_Å": {"N134–H137": 1.01}, "stiff_vibrations_per_cm": [1534, 3525, 3625], "bonded_neighbours_Å": {"N134": "H140 1.01, H137 1.01, Si86 1.73", "H137": "N134 1.01"}, "bader_charges_e": {"N134": -1.57, "H137": 0.36}, "gap_eV": {"r²SCAN+rVV10": 3.73, "HSE06-D3(BJ)": 4.21}, "band_edges_from_the_vacuum_eV": {"r²SCAN+rVV10": {"highest_filled": -4.25, "lowest_empty": -0.52}, "HSE06-D3(BJ)": {"highest_filled": -4.84, "lowest_empty": -0.63}}, "dipole_e_Å": 0.76}, {"state": "the arriving gas", "is": "a molecule of AlC₅H₁₃O", "lengths_Å": {"Al160–C161": 1.94}, "bonded_neighbours_Å": {"Al160": "O172 1.70, C161 1.94, C165 1.95", "C161": "H163 1.09, H164 1.09, H162 1.09, Al160 1.94"}, "bader_charges_e": {"Al160": 2.4, "C161": -0.76}, "homo_lumo_gap_eV": {"r²SCAN+rVV10": 5.97, "HSE06-D3(BJ)": 6.39}}, {"state": "the adsorbed complex", "is": "a minimum off the path, the lowest that was found with the gas whole, which may lie at another site", "energy_eV": -1.84, "lengths_Å": {"Al160–C161": 1.98, "Al160–N152": 1.99, "Al160–H158": 2.45}, "bonded_neighbours_Å": {"N152": "H158 1.02, H155 1.03, Si92 1.79, Al160 1.99", "H158": "N152 1.02", "Al160": "O172 1.77, C161 1.98, C165 1.98, N152 1.99", "C161": "H162 1.10, H163 1.10, H164 1.10, Al160 1.98"}, "bader_charges_e": {"N152": -1.68, "H158": 0.39, "Al160": 2.46, "C161": -0.69, "sum over the atoms from the gas": -0.01}, "gap_eV": {"r²SCAN+rVV10": 4.02, "HSE06-D3(BJ)": 4.58}, "dipole_e_Å": 0.12, "other_bonds_since_the_reactants": "N152–Al160 formed"}, {"state": "the path's start", "is": "a minimum", "energy_eV": -1.75, "lengths_Å": {"H137–C161": 2.87, "Al160–N134": 2.0, "N134–H137": 1.02, "Al160–C161": 1.98}}, {"state": "the saddle", "is": "a saddle", "energy_eV": -0.46, "lengths_Å": {"H137–C161": 1.43, "Al160–N134": 1.89, "N134–H137": 1.35, "Al160–C161": 2.17}, "angles_deg": {"N134–H137–C161": 157, "Al160–C161–H137": 54, "H137–N134–Al160": 64, "C161–Al160–N134": 84}, "imaginary_wavenumber_per_cm": 1372, "bonded_neighbours_Å": {"N134": "H140 1.02, H137 1.35, Si86 1.75, Al160 1.89", "H137": "N134 1.35, Al160 1.78", "Al160": "O172 1.74, H137 1.78, N134 1.89, C165 1.95, C161 2.17", "C161": "H163 1.09, H164 1.10, H162 1.10, Al160 2.17"}, "bader_charges_e": {"N134": -1.86, "H137": 0.34, "Al160": 2.48, "C161": -0.59}, "gap_eV": {"r²SCAN+rVV10": 3.76, "HSE06-D3(BJ)": 4.24}, "dipole_e_Å": 0.59}, {"state": "the path's end", "is": "a minimum", "energy_eV": -1.67, "lengths_Å": {"H137–C161": 1.09, "Al160–N134": 1.77, "N134–H137": 3.14, "Al160–C161": 3.2}, "bonded_neighbours_Å": {"N134": "H140 1.02, Si86 1.72, Al160 1.77", "H137": "C161 1.09", "Al160": "O172 1.71, N134 1.77, C165 1.95", "C161": "H137 1.09, H164 1.09, H162 1.09, H163 1.09"}, "bader_charges_e": {"N134": -2.03, "H137": 0.04, "Al160": 2.45, "C161": -0.02}, "gap_eV": {"r²SCAN+rVV10": 3.56, "HSE06-D3(BJ)": 4.03}, "dipole_e_Å": 0.79}, {"state": "the surface after the step", "is": "a minimum", "lengths_Å": {"Al160–N134": 1.77}, "stiff_vibrations_per_cm": [1447, 1449, 3016, 3082, 3097, 3397], "bonded_neighbours_Å": {"N134": "H140 1.02, Si86 1.73, Al160 1.77", "Al160": "O172 1.71, N134 1.77, C165 1.95"}, "bader_charges_e": {"N134": -2.04, "Al160": 2.44}, "gap_eV": {"r²SCAN+rVV10": 3.48, "HSE06-D3(BJ)": 3.98}, "band_edges_from_the_vacuum_eV": {"r²SCAN+rVV10": {"highest_filled": -4.19, "lowest_empty": -0.71}, "HSE06-D3(BJ)": {"highest_filled": -4.77, "lowest_empty": -0.79}}, "dipole_e_Å": 0.81}, {"state": "the leaving gas", "is": "a molecule of CH₄", "lengths_Å": {"H137–C161": 1.09}, "bonded_neighbours_Å": {"H137": "C161 1.09", "C161": "H164 1.09, H137 1.09, H162 1.09, H163 1.09"}, "bader_charges_e": {"H137": 0.0, "C161": 0.02}, "homo_lumo_gap_eV": {"r²SCAN+rVV10": 9.74, "HSE06-D3(BJ)": 10.18}}]}, "structures": {"about": "Positions in Å of the reacting groups and the atoms that hold them, with the vacuum along +z. The slab is periodic in its plane, so two bonded atoms may be printed a cell apart. The minima and saddles are r²SCAN+rVV10's.", "the path's start": "Si86 1.55 9.85 12.97; N134 2.04 8.98 14.46; H137 3.05 8.85 14.38; H140 1.67 8.03 14.37; Al160 1.82 9.56 16.36; C161 3.13 8.33 17.20; H162 3.21 8.44 18.29; H163 4.14 8.46 16.79; H164 2.85 7.28 17.02; C165 -0.06 9.33 16.90; H166 -0.74 10.06 16.44; H167 -0.15 9.48 17.99; H168 -0.46 8.33 16.71; C169 2.06 13.40 17.45; C170 2.48 11.95 17.61; C171 3.93 11.84 18.08; O172 2.31 11.26 16.38; H173 2.21 13.96 18.37; H174 1.01 13.47 17.17; H175 2.66 13.87 16.66; H176 1.84 11.49 18.39; H177 4.23 10.80 18.17; H178 4.59 12.33 17.36; H179 4.06 12.33 19.05", "the saddle": "Si86 1.53 9.83 13.01; N134 1.90 8.97 14.49; H137 3.04 8.79 15.17; H140 1.56 8.01 14.38; Al160 1.89 9.58 16.27; C161 3.88 8.71 16.33; H162 3.66 8.21 17.28; H163 4.53 9.57 16.52; H164 4.47 7.98 15.77; C165 0.67 8.68 17.51; H166 -0.35 9.07 17.40; H167 0.94 8.81 18.56; H168 0.62 7.60 17.32; C169 2.02 13.49 17.42; C170 2.07 11.99 17.70; C171 3.29 11.63 18.54; O172 2.09 11.29 16.47; H173 2.02 14.05 18.36; H174 1.12 13.75 16.86; H175 2.89 13.79 16.84; H176 1.17 11.71 18.27; H177 3.32 10.56 18.76; H178 4.20 11.89 18.00; H179 3.29 12.17 19.49", "the path's end": "Si86 1.53 9.82 13.02; N134 1.96 8.98 14.47; H137 4.31 7.37 15.80; H140 1.76 7.99 14.36; Al160 1.87 9.56 16.15; C161 4.53 7.88 16.73; H162 3.76 7.68 17.48; H163 4.61 8.96 16.55; H164 5.49 7.53 17.12; C165 1.06 8.51 17.57; H166 0.01 8.80 17.71; H167 1.55 8.63 18.53; H168 1.05 7.44 17.32; C169 2.17 13.25 17.65; C170 2.48 11.77 17.79; C171 3.88 11.55 18.37; O172 2.39 11.15 16.52; H173 2.26 13.76 18.60; H174 1.15 13.39 17.27; H175 2.86 13.71 16.94; H176 1.75 11.32 18.48; H177 4.08 10.48 18.49; H178 4.63 11.96 17.69; H179 3.98 12.03 19.34"}, "run_times": ["search for the step's paths with the learned potential PET-MAD and D3(BJ) (179 atoms): 3,329 s on 16 vCPUs (Intel Xeon).", "first guesses at the step's saddles with the learned potential PET-MAD and D3(BJ) (179 atoms): 868 s on 16 vCPUs (AMD EPYC).", "searches for saddles and their ends with a learned potential, and not DFT, 3 runs (179 atoms): 42 to 468 s each on one shared H100.", "turning groups about their bonds, with no energies: 5 s on 4 vCPUs (AMD EPYC).", "relaxations with a learned potential, and not DFT, 2 runs (174 to 179 atoms): 56 to 60 s each on one shared H100.", "checks of the proposed structures with the learned potential PET-MAD and D3(BJ), 2 runs (179 atoms): 56 to 482 s each on 8 vCPUs (AMD EPYC).", "r²SCAN+rVV10 relaxation in our DFT code, with the learned potential PET-MAD choosing the steps, 10 runs (159 to 179 atoms): 39 to 173 s each on 16 vCPUs (AMD EPYC, Intel Xeon).", "r²SCAN+rVV10 single point in our DFT code, with a search for lower electronic states, 13 runs (159 to 179 atoms): 52 to 102 s each on 16 vCPUs (AMD EPYC, Intel Xeon).", "r²SCAN+rVV10 relaxation of a molecule in our DFT code, with the learned potential PET-MAD choosing the steps, 3 runs (5 to 20 atoms): 16 to 46 s each on 8 vCPUs (AMD EPYC).", "r²SCAN+rVV10 single point of a molecule in our DFT code, with a search for lower electronic states, 3 runs (5 to 20 atoms): 22 to 35 s each on 8 vCPUs (AMD EPYC).", "r²SCAN+rVV10 search for saddles and their ends in our DFT code, with the learned potential PET-MAD choosing the steps (179 atoms): 2,768 s on 16 vCPUs (AMD EPYC).", "search for the lowest product with the learned potential PET-MAD and D3(BJ) (179 atoms): 597 s on 16 vCPUs (Intel Xeon).", "rev-vdW-DF2 single point in our DFT code, with a search for lower electronic states, 2 runs (159 to 174 atoms): 59 to 70 s each on 16 vCPUs (AMD EPYC).", "RPBE single point in our DFT code, with a search for lower electronic states, 2 runs (159 to 174 atoms): 32 to 54 s each on 16 vCPUs (AMD EPYC).", "HSE06-D3(BJ) single point in our DFT code, with a search for lower electronic states, 2 runs (159 to 174 atoms): 14 to 16 s each on one H200.", "ωB97M-V single point in our DFT code, with a search for lower electronic states, 2 runs (159 to 174 atoms): 24 to 26 s each on one H200.", "rev-vdW-DF2 single point of a molecule in our DFT code, with a search for lower electronic states, 2 runs (5 to 20 atoms): 19 to 29 s each on 8 vCPUs (AMD EPYC).", "RPBE single point of a molecule in our DFT code, with a search for lower electronic states, 2 runs (5 to 20 atoms): 10 to 18 s each on 8 vCPUs (AMD EPYC).", "HSE06-D3(BJ) single point of a molecule in our DFT code, with a search for lower electronic states (20 atoms): 15 s on one H200.", "ωB97M-V single point of a molecule in our DFT code, with a search for lower electronic states (20 atoms): 18 s on one H200.", "HSE06-D3(BJ) single point of a molecule in our DFT code, with a search for lower electronic states (5 atoms): 17 s on 8 vCPUs (AMD EPYC).", "ωB97M-V single point of a molecule in our DFT code, with a search for lower electronic states (5 atoms): 50 s on 8 vCPUs (AMD EPYC).", "rev-vdW-DF2 single points on 4 structures in our DFT code, with a search for lower electronic states (179 atoms): 227 s on 16 vCPUs (AMD EPYC).", "RPBE single points on 4 structures in our DFT code, with a search for lower electronic states (179 atoms): 163 s on 16 vCPUs (AMD EPYC).", "HSE06-D3(BJ) single points on 4 structures in our DFT code, with a search for lower electronic states (179 atoms): 53 s on one H200.", "ωB97M-V single points on 4 structures in our DFT code, with a search for lower electronic states (179 atoms): 120 s on one H200.", "r²SCAN+rVV10 force constants by finite differences in our DFT code, 5 runs (159 to 179 atoms): 377 to 1,148 s each on 16 vCPUs (AMD EPYC, Intel Xeon).", "r²SCAN+rVV10 force constants by finite differences in our DFT code, 2 runs (5 to 20 atoms): 90 to 292 s each on 8 vCPUs (AMD EPYC).", "single points of a molecule or a capped cluster in HSE06-D3(BJ), ωB97M-V, r²SCAN+rVV10, in a triple-zeta basis, in our DFT code, 7 runs (5 to 34 atoms): 6 to 94 s each on 8 vCPUs (AMD EPYC, Intel Xeon).", "CCSD(T) of a molecule or a capped cluster in a triple-zeta basis, with MP2 in a quadruple-zeta one, in our DFT code, 2 runs (5 to 14 atoms): 5 to 105 s each on 8 vCPUs (AMD EPYC).", "CCSD(T) of a molecule or a capped cluster in a triple-zeta basis, with MP2 in a quadruple-zeta one, in our DFT code (20 atoms): 32 s on 16 vCPUs (AMD EPYC).", "CCSD(T) of a molecule or a capped cluster in a triple-zeta basis, with MP2 in a quadruple-zeta one, in our DFT code, 4 runs (29 to 34 atoms): 180 to 349 s each on 32 vCPUs (AMD EPYC, Intel Xeon)."]}